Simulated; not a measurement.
{"formula": "La4GaN2", "space_group": "Cmcm", "property": "magnetic moments under pressure", "method": {"name": "r²SCAN, from cells of slightly less and more volume with the shape and atoms relaxed, at 0 K", "program": "dft", "known_error": "In our tests of r²SCAN on three strongly magnetic metals, the net moment's fall with pressure was within 12% of the measured one in two of them, but three times too small in YFe₂, and in 29 crystals whose d ln m/d ln V was 1 or more, another meta-GGA found no magnetic order in half, and typically differed by a factor of two in the rest."}, "notes": ["The remaining notes are on the crystal's structure and ground state.", "r²SCAN can give a metal moments that are too large, or that the real one lacks, and can choose the wrong order."], "caution": "Some of these results are doubtful; see the notes after them.", "structure": {"cell": {"a": 3.848, "b": 12.819, "c": 13.504}, "sites": [["La", "4a", 0, 0, 0], ["La", "4c", 0, 0.4246, 0.25], ["La", "8f", 0, 0.2628, 0.6054], ["Ga", "4c", 0, 0.1083, 0.25], ["N", "8f", 0, 0.3625, 0.055]], "relaxed_in": "r²SCAN", "starting_structure": "a calculated one from the Alexandria database"}, "values": {"log_moment_slope_with_log_volume": null, "hydrostatic_bulk_modulus_GPa": 66.4}, "ground_state": {"method": "r²SCAN", "program": "dft", "energy_above_hull_meV_per_atom": 87, "magnetic_order": "ferromagnetic", "kind_of_order_is_decided_in_this_method": false}, "notes_on_the_results": {"notes": ["With 2% less and more volume (steps of 0.02 in ln V), and the shape and atoms relaxed, in the same magnetic order, the pressure changes by +1.33 and −1.32 GPa, which is a bulk modulus of 66.4 GPa. Each 1% of volume changes a by 0.25%, b by 0.30% and c by 0.45%.", "The integral of the spin density's size, which is 0.16 μB per atom, changes by −12.14% when squeezed and by +6.86% when stretched. Those make no single slope, as where the spin state changes. The squeezed side alone gives a d ln m/d ln V of 6.07 and the stretched side 3.43, and neither counts as a result.", "Its elastic constants didn't settle whether the structure is mechanically stable, and these results are for it with its symmetry kept.", "The remaining notes are on the crystal's structure and ground state.", "The magnetic order is undecided, since a rougher run with opposed spins, which are slight within the atomic spheres, ended near or below parallel spins and wasn't followed up."]}, "run_times": {"this_property": ["r²SCAN relaxation in a fixed cell, 8 runs (14 atoms, 324 k-points, spin-polarised): from 2.0 min (2 steps) to 4.8 min (4 steps) on 16 vCPUs (Intel Xeon), summing to 25 min."]}}